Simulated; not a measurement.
{"material": "Rh(001) on TaN(10−10) (tungsten carbide structure)", "family": "metal films on ceramics with which they would react", "design": {"metal": "Rh(001)", "substrate": "theta-TaN(10-10)"}, "interface": "Rh(001) on TaN(10−10) (tungsten carbide structure)", "metal_structure": "fcc", "model": "A clean film on a clean face, at 0 K. It is strained to a common cell with at least six of its atoms to a layer, and never to a smaller one or a multiple of that, even where the two lattices match, so it usually meets the face at many different sites. The work of adhesion is the work to part them, or twice the metal's surface energy if that is less. The contact angle follows from it by the Young–Dupré equation.", "method": "r²SCAN+rVV10 with PAW at 450 eV, in the DFT code. The learned potential PET-MAD searched for the face's reconstruction and the film's placing, and DFT relaxed the lowest that it found, with the ceramic's lower half held and the film's outer layers rigid. There is no dipole correction. Each material's crystal and surface energy, and an insulator's band edges, were calculated once beforehand, and aren't among this design's timed runs.", "check_against_measurements": {"summary": "This method failed its check. On 45 pairs that would react, changes in the work of adhesion were 1.3 J/m² from those of liquid drops, mostly read at second hand, where 0.45 was allowed and predicting none gives 0.94. Under half of the large changes had the right sign. The drops' works were divided by 0.78, for temperature. A real drop lies on the products of its reaction, while this film lies on the unreacted crystal. The angle was not scored, and the height and any barrier are unchecked.", "properties": {}}, "work_of_adhesion_J_per_m2": 3.29, "work_to_part_J_per_m2": 3.29, "work_to_part_before_sides_relax_J_per_m2": 3.52, "work_to_part_by_PET_MAD_J_per_m2": 2.21, "given_back_as_sides_relax_J_per_m2": {"film": 0.16, "ceramic": 0.08}, "contact_angle_degrees": 86, "metal_surface_energy_J_per_m2": 3.08, "ceramic_surface_energy_mean_of_both_faces_J_per_m2": 2.44, "first_layer_above_highest_ceramic_atom_angstrom": 1.91, "first_layer_to_nearest_ceramic_atom": {"Rh–Ta": {"least_angstrom": 2.73, "mean_angstrom": 2.86, "film_atoms": 9, "film_atoms_near_the_least": 7, "near_means_within_angstrom": 0.35}, "Rh–N": {"least_angstrom": 2.0, "mean_angstrom": 2.23, "film_atoms": 9, "film_atoms_near_the_least": 7, "near_means_within_angstrom": 0.35}}, "in_the_top_angstrom_of_a_cell_of_the_bare_face": "1 N and 1 Ta", "area_angstrom2": 67.5, "film_principal_strains": [0.0312, 0.0137], "angle_as_laid_between_film_shortest_in_plane_bond_and_face_shortest_repeat_degrees": 45.5, "k_mesh": [3, 3, 1], "crystals": ["TaN is indexed in P-6m2, with a = 2.930 Å, c = 2.880 Å, as DFT relaxed it. It started from the Crystallography Open Database's entry 1538016, which PET-MAD relaxed first."], "structure_relaxed_by_PET_MAD": {"cell_angstrom": [[-5.86, 5.76, 0.0], [-5.86, -5.76, 0.0], [0.0, 0.0, 27.139]], "elements": ["Ta", "Ta", "Ta", "Ta", "Ta", "Ta", "Ta", "Ta", "N", "N", "N", "N", "N", "N", "N", "N", "Ta", "Ta", "Ta", "Ta", "Ta", "Ta", "Ta", "Ta", "N", "N", "N", "N", "N", "N", "N", "N", "Ta", "Ta", "Ta", "Ta", "Ta", "Ta", "Ta", "Ta", "N", "N", "N", "N", "N", "N", "N", "N", "Ta", "Ta", "Ta", "Ta", "Ta", "Ta", "Ta", "Ta", "N", "N", "N", "N", "N", "N", "N", "N", "Rh", "Rh", "Rh", "Rh", "Rh", "Rh", "Rh", "Rh", "Rh", "Rh", "Rh", "Rh", "Rh", "Rh", "Rh", "Rh", "Rh", "Rh", "Rh", "Rh", "Rh", "Rh", "Rh", "Rh", "Rh", "Rh", "Rh", "Rh", "Rh", "Rh", "Rh", "Rh", "Rh", "Rh", "Rh", "Rh"], "positions_angstrom": [[-4.418, -4.337, 5.958], [-1.488, 1.423, 5.958], [-1.488, -1.457, 5.958], [-4.418, -1.457, 5.958], [-7.348, -1.457, 5.958], [-4.418, 4.303, 5.958], [-4.418, 1.423, 5.958], [-7.348, 1.423, 5.958], [-2.955, -2.898, 5.5], [-5.885, -2.898, 5.5], [-0.025, -0.018, 5.5], [-2.955, -0.018, 5.5], [-5.885, -0.018, 5.5], [-8.814, -0.018, 5.5], [-2.955, 2.862, 5.5], [-5.885, 2.862, 5.5], [-8.789, 2.879, 8.303], [-5.859, -2.881, 8.303], [-5.859, 5.759, 8.303], [-2.93, -0.001, 8.303], [-5.859, -0.001, 8.303], [-8.789, -0.001, 8.303], [-2.93, 2.879, 8.303], [-5.859, 2.879, 8.303], [-4.395, -1.44, 9.175], [-7.324, -1.44, 9.175], [-1.465, 1.44, 9.175], [-4.395, 1.44, 9.175], [-7.324, 1.44, 9.175], [-4.395, -4.32, 9.175], [-4.395, 4.32, 9.175], [-1.465, -1.44, 9.175], [-4.393, -2.875, 10.862], [-7.323, -2.88, 10.858], [-1.473, 0.0, 10.859], [-4.393, 0.0, 10.873], [-7.313, 0.0, 10.859], [-10.252, 0.0, 10.848], [-4.393, 2.875, 10.862], [-7.323, 2.88, 10.859], [-2.924, -1.434, 11.709], [-5.86, -1.434, 11.709], [-5.861, -4.314, 11.685], [-2.924, 1.431, 11.708], [-5.86, 1.431, 11.709], [-8.782, 1.446, 11.685], [-8.782, -1.45, 11.686], [-5.861, 4.311, 11.686], [-8.792, 2.872, 13.445], [-5.854, -2.889, 13.445], [-5.859, 5.761, 13.409], [-2.913, 0.002, 13.488], [-5.873, 0.002, 13.488], [-8.786, 0.001, 13.409], [-2.932, 2.89, 13.444], [-5.853, 2.89, 13.446], [-4.393, -1.449, 14.09], [-7.353, -1.458, 14.121], [-1.432, 1.459, 14.121], [-4.392, 1.452, 14.09], [-7.354, 1.46, 14.12], [-10.252, 1.388, 14.065], [-4.392, 4.374, 14.065], [-7.292, 4.304, 14.12], [-6.258, 0.003, 16.221], [-4.394, 1.91, 16.062], [-8.154, -1.857, 16.01], [-4.395, -1.905, 16.062], [-2.529, 0.003, 16.222], [-6.492, -3.896, 16.011], [-8.155, 1.859, 16.008], [-6.496, 3.9, 16.012], [-10.253, 0.006, 15.807], [-8.313, 0.004, 17.924], [-6.32, 1.978, 17.914], [-4.395, 3.924, 17.786], [-6.321, -1.972, 17.915], [-4.396, 0.002, 17.97], [-2.471, 1.978, 17.914], [-4.394, -3.915, 17.786], [-2.471, -1.971, 17.915], [-0.477, 0.004, 17.922], [-6.348, 0.004, 19.745], [-4.395, 1.924, 19.745], [-8.302, -1.916, 19.745], [-4.395, -1.916, 19.745], [-2.442, 0.004, 19.745], [-6.348, -3.836, 19.745], [-8.302, 1.924, 19.745], [-6.348, 3.844, 19.745], [-10.255, 0.004, 19.745], [-8.302, 0.004, 21.639], [-6.348, 1.924, 21.639], [-4.395, 3.844, 21.639], [-6.348, -1.916, 21.639], [-4.395, 0.004, 21.639], [-2.442, 1.924, 21.639], [-4.395, -3.836, 21.639], [-2.442, -1.916, 21.639], [-0.489, 0.004, 21.639]]}, "structure_relaxed_by_DFT": {"cell_angstrom": [[-5.86, 5.76, 0.0], [-5.86, -5.76, 0.0], [0.0, 0.0, 27.139]], "elements": ["Ta", "Ta", "Ta", "Ta", "Ta", "Ta", "Ta", "Ta", "N", "N", "N", "N", "N", "N", "N", "N", "Ta", "Ta", "Ta", "Ta", "Ta", "Ta", "Ta", "Ta", "N", "N", "N", "N", "N", "N", "N", "N", "Ta", "Ta", "Ta", "Ta", "Ta", "Ta", "Ta", "Ta", "N", "N", "N", "N", "N", "N", "N", "N", "Ta", "Ta", "Ta", "Ta", "Ta", "Ta", "Ta", "Ta", "N", "N", "N", "N", "N", "N", "N", "N", "Rh", "Rh", "Rh", "Rh", "Rh", "Rh", "Rh", "Rh", "Rh", "Rh", "Rh", "Rh", "Rh", "Rh", "Rh", "Rh", "Rh", "Rh", "Rh", "Rh", "Rh", "Rh", "Rh", "Rh", "Rh", "Rh", "Rh", "Rh", "Rh", "Rh", "Rh", "Rh", "Rh", "Rh", "Rh", "Rh"], "positions_angstrom": [[-4.418, -4.337, 5.958], [-1.488, 1.423, 5.958], [-1.488, -1.457, 5.958], [-4.418, -1.457, 5.958], [-7.348, -1.457, 5.958], [-4.418, 4.303, 5.958], [-4.418, 1.423, 5.958], [-7.348, 1.423, 5.958], [-2.955, -2.898, 5.5], [-5.885, -2.898, 5.5], [-0.025, -0.018, 5.5], [-2.955, -0.018, 5.5], [-5.885, -0.018, 5.5], [-8.814, -0.018, 5.5], [-2.955, 2.862, 5.5], [-5.885, 2.862, 5.5], [-8.789, 2.879, 8.303], [-5.859, -2.881, 8.303], [-5.859, 5.759, 8.303], [-2.93, -0.001, 8.303], [-5.859, -0.001, 8.303], [-8.789, -0.001, 8.303], [-2.93, 2.879, 8.303], [-5.859, 2.879, 8.303], [-4.395, -1.44, 9.175], [-7.324, -1.44, 9.175], [-1.465, 1.44, 9.175], [-4.395, 1.44, 9.175], [-7.324, 1.44, 9.175], [-4.395, -4.32, 9.175], [-4.395, 4.32, 9.175], [-1.465, -1.44, 9.175], [-4.394, -2.879, 10.858], [-7.324, -2.88, 10.858], [-1.475, -0.0, 10.856], [-4.394, 0.0, 10.874], [-7.313, -0.0, 10.856], [-10.254, -0.0, 10.839], [-4.394, 2.879, 10.858], [-7.324, 2.88, 10.858], [-2.928, -1.438, 11.711], [-5.861, -1.438, 11.711], [-5.864, -4.318, 11.689], [-2.928, 1.438, 11.711], [-5.861, 1.438, 11.711], [-8.784, 1.442, 11.689], [-8.784, -1.442, 11.689], [-5.864, 4.318, 11.689], [-8.792, 2.871, 13.426], [-5.857, -2.889, 13.426], [-5.866, 5.76, 13.381], [-2.923, -0.0, 13.473], [-5.866, -0.0, 13.473], [-8.783, -0.0, 13.381], [-2.932, 2.889, 13.426], [-5.857, 2.888, 13.425], [-4.395, -1.466, 14.064], [-7.362, -1.452, 14.092], [-1.428, 1.452, 14.092], [-4.395, 1.466, 14.064], [-7.362, 1.452, 14.092], [-10.254, 1.373, 14.029], [-4.395, 4.387, 14.029], [-7.288, 4.308, 14.092], [-6.278, 0.001, 16.177], [-4.395, 1.88, 16.026], [-8.176, -1.886, 15.974], [-4.395, -1.878, 16.026], [-2.51, 0.001, 16.176], [-6.471, -3.871, 15.974], [-8.176, 1.888, 15.974], [-6.472, 3.874, 15.974], [-10.253, 0.001, 15.745], [-8.332, 0.001, 17.86], [-6.317, 1.974, 17.865], [-4.394, 3.911, 17.753], [-6.317, -1.971, 17.865], [-4.394, 0.001, 17.921], [-2.471, 1.974, 17.865], [-4.394, -3.909, 17.753], [-2.471, -1.971, 17.864], [-0.457, 0.001, 17.859], [-6.347, 0.002, 19.696], [-4.394, 1.922, 19.696], [-8.3, -1.918, 19.696], [-4.394, -1.918, 19.696], [-2.441, 0.002, 19.696], [-6.347, -3.838, 19.696], [-8.3, 1.922, 19.696], [-6.347, 3.842, 19.696], [-10.254, 0.002, 19.696], [-8.3, 0.002, 21.59], [-6.347, 1.922, 21.59], [-4.394, 3.842, 21.59], [-6.347, -1.918, 21.59], [-4.394, 0.002, 21.59], [-2.441, 1.922, 21.59], [-4.394, -3.838, 21.59], [-2.441, -1.918, 21.59], [-0.488, 0.002, 21.59]]}, "notes_on_the_results": {"warnings": ["By PET-MAD's energies of known phases, these two would react, by 0.14 eV an atom. This is their contact before any new phase has grown."]}, "run_times": ["search of a film's placings with PET-MAD (100 atoms): 81 s on 16 vCPUs (AMD EPYC).", "r²SCAN+rVV10 relaxation of a slab, 5 runs (36 to 100 atoms): 39 to 297 s each on 16 vCPUs (Intel Xeon)."]}